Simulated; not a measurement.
{"formula": "AgAu2GeSe4", "space_group": "I222", "property": "electric field gradients and quadrupole couplings", "method": {"name": "r²SCAN+rVV10", "program": "dft", "known_error": "These runs use's own PAW data, which differ from the ground state's."}, "notes": ["The gradients are for atoms at rest. Vzz is the tensor's principal value of largest size. A coupling is the size of eQVzz/h, for the isotope's tabulated quadrupole moment Q (Stone, IAEA, INDC(NDS)-0833, 2021).", "Spin–orbit coupling is left out, which can move the gradients at and beside Au. In our tests it moved some heavy elements' by next to nothing, and Bi's in Bi₂Se₃ by over half."], "caution": "Some of these results are doubtful; see the notes after them.", "structure": {"cell": {"a": 6.616, "b": 6.344, "c": 9.022}, "sites": [["Ag", "2a", 0, 0, 0], ["Au", "4h", 0.5, 0.2685, 0], ["Ge", "2d", 0, 0.5, 0], ["Se", "8k", 0.2009, 0.2831, 0.8414]], "relaxed_in": "r²SCAN+rVV10", "starting_structure": "a calculated one from the Alexandria database"}, "values": {"sites": {"Ag": {"Vzz_1e21_V_per_m2": -1.09, "asymmetry": 0.15}, "Au": {"Vzz_1e21_V_per_m2": -36.6, "asymmetry": 0.01, "Vzz_axis": "towards a neighbouring Se", "isotope": "197Au", "quadrupole_coupling_size_MHz": 484, "highest_NQR_line_MHz": 242}, "Ge": {"Vzz_1e21_V_per_m2": 1.56, "asymmetry": 0.66, "isotope": "73Ge", "quadrupole_coupling_size_MHz": 7.41, "highest_NQR_line_MHz": 1.19}, "Se": {"Vzz_1e21_V_per_m2": 19.3, "asymmetry": 0.85}}}, "ground_state": {"method": "r²SCAN+rVV10", "program": "dft", "energy_above_hull_meV_per_atom": 96, "magnetic_order": "none"}, "notes_on_the_results": {"notes": ["Among the atoms of Au, Vzz lies along 2 different directions.", "By Löwdin's projections in the DFT code, Au's d orbitals hold 9.67 electrons, and dxy + dx²−y² − (dxz + dyz)/2 − dz² is +0.24, with z along the axis of Vzz. These counts move charge from anions to cations, so they compare only between sites with like neighbours, and to about 0.03 electron. A positive imbalance makes Vzz more positive, but uneven p orbitals, which aren't counted, often outweigh it.", "The gradient at Au is less sure than the known error says. Those of linear gold(I) were 11 to 38% too small, and those of square-planar gold(III) up to 1.9 mm/s off, most of all where the measured one is near zero.", "At Ag, Ge and Se, a coarser mesh of k-points may change the gradient by up to a quarter, or by 0.04 × 10²¹ V/m² where it is small.", "Where the asymmetry is near 1, Vzz's sign and axis say little."]}, "run_times": {"this_property": ["r²SCAN+rVV10 single point with electric field gradients (8 atoms, 13×13×13 k-mesh): 1.9 min on 4 vCPUs (Intel Xeon).", "r²SCAN+rVV10 single point with electric field gradients on a coarser k-mesh as a check (8 atoms, 10×10×10 k-mesh): 2.8 min on 4 vCPUs (Intel Xeon).", "r²SCAN+rVV10 single point (8 atoms, 8×8×8 k-mesh): 19 s on 16 vCPUs (AMD EPYC).", "Together these used 24 vCPU-minutes."]}}